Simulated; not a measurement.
{"formula": "YbAl2Si2", "space_group": "P-3m1", "property": "orbital make-up of the electronic states", "method": {"name": "r²SCAN, with Löwdin's projections of the states", "program": "our DFT code", "known_error": "In our tests on 61 crystals, our DFT code and VASP agreed within 0.05 eV on a centre and 1 point on a share nine times in ten, but another choice of orbitals often changes a share by 10 to 60% of itself, and typically moves a centre by 0.1 eV, or by 0.3 for an early metal's d and 0.7 for a metal's p."}, "notes": ["Our DFT code projects the states on free atoms' orbitals, made orthogonal by Löwdin's method, and our own script averages over energy, so counts and shares are approximate.", "A shell's centre is the mean energy of the middle 80% of its filled states, over all its element's atoms, and its marks are the means around their 10% and 90% points. Its count includes its share of the bonds, so a formally empty shell has one too.", "Energies are from the Fermi level, and states are counted down to −12 eV, or −17 for Yb 5d, Al 3p and Si 3p. A shell may have gaps between its marks, so its centre is a mean and needn't be a level. Weight in a distant band can pull a mark far out, and the centre too.", "Densities of states are of both spins, and are converged to about 5%, except beside narrow peaks and in dips. Those at the Fermi level are averaged over about 0.1 eV, so beside a steep edge they take in its tail.", "The rest of the states lies in shells that aren't named, such as most elements' outer s, or in no orbital, as between the atoms. Most metals' empty p shells aren't projected on, so their neighbours' counts and shares take in part of that weight.", "The d shell of Yb is wide enough to take in part of the neighbours' states, so its weight in the filled states and at the Fermi level can be too high.", "These states are calculated without spin–orbit coupling, which would split Yb 4f.", "The remaining notes are on the crystal's structure and ground state.", "r²SCAN binds trivalent Yb too weakly, by about 0.6 eV for each Yb atom beyond its usual error, and divalent YbCl₂ by 0.4, in our tests against measurement. It also puts Yb's filled 4f levels too high, which narrows the gap of a compound of divalent Yb or closes it."], "structure": {"cell": {"a": 4.14, "c": 6.768}, "sites": [["Yb", "1a", 0, 0, 0], ["Al", "2d", "1/3", "2/3", 0.3641], ["Si", "2d", "1/3", "2/3", 0.7431]], "relaxed_in": "r²SCAN", "starting_structure": "a calculated one from the Materials Project"}, "values": {"filled_shells": {"Yb 5d": {"electrons_per_atom": 1.9, "centre_eV": -3.86, "lower_mark_eV": -9.2, "upper_mark_eV": -0.9}, "Yb 4f": {"electrons_per_atom": 13.7, "centre_eV": -0.27, "lower_mark_eV": -0.3, "upper_mark_eV": -0.2}, "Al 3p": {"electrons_per_atom": 1.9, "centre_eV": -4.61, "lower_mark_eV": -9.3, "upper_mark_eV": -1.6}, "Si 3p": {"electrons_per_atom": 3.1, "centre_eV": -3.07, "lower_mark_eV": -5.9, "upper_mark_eV": -1.2}}, "states_at_the_fermi_level_per_eV_per_atom": 0.39, "mean_states_per_eV_per_atom_in_ranges_from_the_fermi_level": {"−1.5 to 0 eV": 2.05, "−0.3 to 0 eV": 7.75, "0 to 0.3 eV": 0.22, "0 to 1.5 eV": 0.28}, "shares_at_the_fermi_level_percent": {"Yb 4f": 64, "Si 3p": 14, "Yb 5d": 10, "Al 3p": 6, "the rest": 7}, "states_at_the_fermi_level_per_eV_per_atom_of_its_element": {"Yb 5d": 0.19, "Yb 4f": 1.23, "Al 3p": 0.06, "Si 3p": 0.13}}, "ground_state": {"method": "r²SCAN", "program": "our DFT code", "energy_above_hull_meV_per_atom": 0, "magnetic_order": "none"}, "notes_on_the_results": {"notes": ["Within 1.5 eV of the Fermi level the density of states, per eV and atom and averaged over about 0.1 eV, is highest (12.54) at −0.30 eV. It stays above half of that from −0.38 to −0.18 eV. Within 1.5 eV of the Fermi level it is lowest (0.063) at −0.60 eV."]}, "run_times": {"this_property": ["Our DFT code, r²SCAN single point with density of states (5 atoms, 600 k-points, 3,240-point k-mesh for the density of states): 18 s on 4 vCPUs (AMD EPYC)."]}}